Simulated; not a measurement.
{"title": "The residual resistivity of VSi2 (C40) with vacancies on sites of Si, 12.2 for each 100 of all its sites, which is 18% of its Si sites", "composition, at.%": {"V": 38.0, "Si": 62.0}, "the perfect crystal": "VSi2 (C40), P6_222 (180)", "series": ["The residual resistivity of VSi2 (C40) with vacancies on sites of Si", "The residual resistivity of VSi2 (C40) with defects, about 12 for each 100 of all the crystal's sites", "The residual resistivity of silicides with vacancies on sites of Si, about 12 for each 100 of all the crystal's sites"], "method": "The Kubo–Greenwood formula, summed by our own script on the levels and velocities of plane-wave PAW DFT in VASP 6.6.1, in PBEsol, r²SCAN and LDA, all on structures that PBEsol relaxed at 400 eV on 2×2×2 k-points. Each method has one self-consistent run on each cell, on 8 other inequivalent k-points, at 400 eV, with a Gaussian smearing of 0.1 eV and the PBE PAW datasets Si and V_pv. The moments are collinear and began parallel, but were free to turn over, and no other magnetic order was tried. Each spin's resistivity is fitted alone, and the two are combined in parallel, as if no spin flipped. PBEsol comes first, since r²SCAN tends to overestimate metals' moments. Since weak moments are easily lost, each run's charge first settled without spin, and moments of 1.2 μB on each V then had 20 steps of plain mixing, before Pulay's. The atoms' relaxation lacked that care, and may have had smaller moments or none. The perfect crystal was run without spin. A periodic cell conducts perfectly by itself, so each one's conductivity, as a mean over directions, was summed with an added scattering rate η of 0.1 to 0.5 eV (a Lorentzian's half width), and fitted to 1/(ρ + aη) + cη. The result is the cells' mean ρ, and the extrapolation is our own. The atoms are at rest, so it leaves out phonons, as well as grain boundaries, surfaces, spin–orbit coupling and localisation beyond the cell.", "structures found by": "Three supercells of different shapes each had 63 V and 126 Si sites. In each, 23 random Si atoms were taken out. Each cell was shaken and relaxed on the learned potential PET-MAD, and PBEsol then relaxed its atoms and its cell. The disorder is frozen in, and wasn't annealed. We didn't calculate whether the crystal would hold so much, or would hold it in this form, so a real film may instead have other defects, clusters or a second phase.", "our tests": "We compared about 680 of our results with about 3 defects for each 100 sites, in PBEsol, with the dilute limit by another method and program, which they needn't match exactly. In hosts with ample carriers, about 530 defects with no spin gave a median of 0.99 times that limit, with four fifths between 0.78 and 1.22 times, and all between 0.3 and 2.5. Another 70 weak scatterers, whose limit is under 5 µΩ·cm, gave 0.8 to 2.3 times, and 34 that were run with spin 0.2 to 1.9. In semimetals and other hosts with few carriers, 46 gave 0.1 to 3.3 times. That leaves out the cases that we call unresolved and ten whose guests lay in another place, and no larger amount was compared. The functionals share these errors, so their spread is no bound on them.", "lab check": "This method narrowly passed its lab check on crystals. r²SCAN (or PBEsol, for three with moments) was off by a factor of 1.32 on average, where our limit for passing is 1.35, against the measured residual resistivities of 21 crystals with 2 to 26% of vacancies or solutes. It gave 0.6 to 1.3 times the measured value, but 3.5 times for one nitride whose perfect crystal is unstable. It put in the right order all ten pairs that differ only in amount, and whose measured values differ by over 20%. None had interstitials or exchanged atoms, and none was of NiAl, TiN, Ru, Mo, Rh or Ir.", "doubts": ["Its moments began parallel, and its electrons' spins never flip. Unaligned moments or spin–orbit coupling could raise the value. r²SCAN tends to overestimate metals' moments.", "Some of these results are doubtful; see the notes after them."], "results": {"PBEsol": {"the residual resistivity, in µΩ·cm": 205, "the same from each cell alone, µΩ·cm": [194, 211, 209], "the same from η of 0.2 to 0.6 eV, µΩ·cm": 204, "the same for each spin alone, along the starting moments and against them, as a mean over the cells with spin, µΩ·cm": [410, 410], "the same for the perfect crystal, which should give zero, µΩ·cm": 18.7, "states at the Fermi level, per eV and atom": 0.61, "the perfect crystal's states there": 0.72, "mean and largest size of an atom's moment, μB": [0.0, 0.22], "each cell's net moment and the sum of its atoms' moments' sizes, μB": [[0.0, 0.1]]}, "r²SCAN": {"the residual resistivity, in µΩ·cm": 226, "the same from each cell alone, µΩ·cm": [208, 237, 232], "the same from η of 0.2 to 0.6 eV, µΩ·cm": 224, "the same for each spin alone, along the starting moments and against them, as a mean over the cells with spin, µΩ·cm": [450, 450], "the same for the perfect crystal, which should give zero, µΩ·cm": 17.2, "states at the Fermi level, per eV and atom": 0.52, "the perfect crystal's states there": 0.66, "mean and largest size of an atom's moment, μB": [0.09, 1.36], "each cell's net moment and the sum of its atoms' moments' sizes, μB": [[6.5, 14.7], [5.0, 12.5], [3.7, 15.2]]}, "LDA": {"the residual resistivity, in µΩ·cm": 204, "the same from each cell alone, µΩ·cm": [194, 211, 208], "the same from η of 0.2 to 0.6 eV, µΩ·cm": 204, "the same for each spin alone, along the starting moments and against them, as a mean over the cells with spin, µΩ·cm": [410, 410], "the same for the perfect crystal, which should give zero, µΩ·cm": 18.9, "states at the Fermi level, per eV and atom": 0.62, "the perfect crystal's states there": 0.72, "mean and largest size of an atom's moment, μB": [0.0, 0.01], "each cell's net moment and the sum of its atoms' moments' sizes, μB": [[0.0, 0.0], [0.0, 0.0], [0.0, 0.0]]}}, "the methods' range, as % of their mean": 10, "the resistivity over the number of defects for each 100 of all the sites, µΩ·cm": {"PBEsol": 17, "r²SCAN": 19, "LDA": 17}, "each element's rough share of the states at the Fermi level within the atoms' spheres, in PBEsol, %": {"V": 91, "Si": 9}, "the relaxed cells, in PBEsol": {"density, g/cm³": 4.52, "the perfect crystal's density, g/cm³": 4.76, "swelling over the perfect crystal with as many sites, % by volume (unsure by 0.5 points or more)": -4.8, "the largest principal strain of any cell against the perfect crystal, at equal volumes, % (unsure by up to 2 points)": 5.8, "rms move of the atoms from their sites, Å": 0.37, "shortest and typical distance from an atom of the first element to the nearest of the second, Å": {"V–V": [2.36, 2.91], "V–Si": [2.28, 2.43], "Si–Si": [2.29, 2.44]}}, "the first cell": {"vectors, Å": [[-11.239, 3.873, 0.11], [2.312, 3.706, -12.345], [-6.699, -11.669, -6.302]], "atoms, Å": [["Si", -12.34, -0.86, -13.31], ["Si", -12.25, -4.97, -4.7], ["Si", -6.65, -5.41, -9.32], ["Si", -10.23, -4.62, -7.38], ["Si", -7.74, -4.73, -11.39], ["Si", -9.09, -6.41, -9.33], ["Si", -5.6, -7.23, -7.51], ["Si", -4.36, -1.42, -15.38], ["Si", -7.85, -0.92, -13.44], ["Si", -7.82, -4.55, -5.14], ["Si", -6.86, -2.7, -15.41], ["Si", -3.33, -3.24, -13.41], ["Si", -7.91, -7.13, -5.14], ["Si", -8.91, -1.39, -9.27], ["Si", -10.05, -0.81, -11.26], ["Si", -11.25, -2.92, -9.24], ["Si", -7.84, -3.29, -7.25], ["Si", -10.12, -3.46, -11.41], ["Si", -8.94, -1.23, -3.13], ["Si", -10.04, 3.1, -13.29], ["Si", -10.2, -0.77, -5.15], ["Si", -11.2, -2.71, -3.05], ["Si", -5.45, 0.45, -13.34], ["Si", -10.2, -3.4, -5.17], ["Si", -13.46, -1.5, -9.22], ["Si", -5.63, -4.59, -7.29], ["Si", -3.3, -4.69, -11.37], ["Si", -12.42, -3.4, -7.13], ["Si", -14.41, -3.53, -11.42], ["Si", -13.48, -1.23, -3.02], ["Si", -3.37, -4.61, -5.25], ["Si", -2.2, -2.71, -15.47], ["Si", -10.0, 0.46, -13.35], ["Si", -14.67, -3.32, -5.12], ["Si", -7.84, -0.62, -7.21], ["Si", -5.48, -0.83, -11.3], ["Si", -6.59, -2.71, -9.3], ["Si", -3.31, -3.3, -7.25], ["Si", -5.58, -3.41, -11.36], ["Si", -4.44, -1.14, -3.07], ["Si", -5.51, 3.13, -13.39], ["Si", -5.67, -0.61, -5.21], ["Si", -6.69, -2.6, -3.09], ["Si", -1.12, 0.52, -13.41], ["Si", -5.64, -3.26, -5.22], ["Si", -6.73, 2.4, -9.07], ["Si", -9.91, 3.13, -7.0], ["Si", -7.76, 3.08, -11.23], ["Si", -5.5, 0.67, -7.28], ["Si", -7.81, 0.47, -11.31], ["Si", -6.88, 2.75, -3.53], ["Si", -8.93, 1.37, -3.09], ["Si", -5.41, 0.6, -1.16], ["Si", -10.99, 2.4, -9.12], ["Si", -3.34, -0.74, -7.32], ["Si", -1.0, -0.82, -11.34], ["Si", -2.17, -2.67, -9.23], ["Si", -10.06, 0.58, -7.12], ["Si", -12.34, 0.45, -11.22], ["Si", -11.17, 2.63, -2.87], ["Si", -1.07, -0.7, -5.08], ["Si", -2.22, -2.54, -3.12], ["Si", -7.73, 4.48, -13.36], ["Si", -12.42, 0.48, -5.14], ["Si", -2.13, 2.51, -9.29], ["Si", -3.28, 3.12, -11.35], ["Si", -4.37, 1.08, -9.34], ["Si", -0.91, 0.52, -7.17], ["Si", -3.28, 0.4, -11.4], ["Si", -12.3, -8.51, -7.66], ["Si", -4.45, 1.49, -3.28], ["Si", -1.29, 0.58, -0.93], ["Si", -3.3, 0.66, -5.23], ["Si", -11.14, -5.34, -15.57], ["Si", -14.45, -4.73, -13.47], ["Si", -12.17, -4.52, -17.71], ["Si", -6.71, 5.11, -9.14], ["Si", -10.16, -7.47, -13.36], ["Si", -5.58, 4.42, -11.28], ["Si", -14.72, -4.73, -7.19], ["Si", -12.11, -5.24, -10.8], ["Si", -13.52, -6.49, -9.07], ["Si", -10.23, -7.16, -7.39], ["Si", -7.76, -8.59, -13.48], ["Si", 1.24, 3.01, -11.24], ["Si", 0.26, 1.28, -9.23], ["Si", -7.52, 4.27, -7.04], ["Si", -10.01, 4.34, -11.18], ["Si", -7.91, -8.42, -7.22], ["Si", -5.5, -8.52, -11.24], ["Si", -6.69, -10.38, -9.28], ["Si", -9.93, 4.35, -4.85], ["Si", -13.41, -1.42, -15.35], ["Si", -5.68, -4.67, -13.4], ["Si", -5.64, -8.4, -5.21], ["Si", -4.39, -6.7, -15.48], ["Si", -14.5, -3.47, -17.42], ["Si", -6.79, -5.23, -15.45], ["Si", -9.77, -4.56, -13.57], ["Si", -7.85, -4.7, -17.66], ["Si", -8.94, -6.64, -15.56], ["Si", -5.5, -7.37, -13.43], ["Si", -1.09, 4.31, -11.48], ["V", -14.61, -5.79, -5.01], ["V", -10.11, -2.06, -13.42], ["V", -9.12, -3.75, -15.83], ["V", -9.96, -5.99, -11.52], ["V", -7.92, -5.84, -7.23], ["V", -7.09, -7.94, -9.43], ["V", -10.04, -5.89, -5.28], ["V", -5.61, -2.1, -13.4], ["V", -4.46, -4.07, -15.44], ["V", -12.29, -2.13, -11.29], ["V", -10.11, -2.03, -7.24], ["V", -8.88, -3.94, -9.32], ["V", -12.43, -2.09, -5.05], ["V", -7.74, 1.8, -13.38], ["V", -8.91, -3.84, -3.09], ["V", -5.48, -6.02, -11.36], ["V", -3.42, -5.96, -7.3], ["V", -13.56, -4.02, -9.22], ["V", -5.64, -5.87, -5.24], ["V", -12.24, 1.75, -13.3], ["V", -11.25, -0.09, -15.35], ["V", -7.81, -2.12, -11.33], ["V", -5.58, -1.94, -7.24], ["V", -4.41, -4.05, -9.31], ["V", -7.87, -1.99, -5.18], ["V", -3.28, 1.82, -13.4], ["V", -4.46, -3.83, -3.19], ["V", -10.03, 1.74, -11.24], ["V", -7.73, 1.79, -6.71], ["V", -6.64, -0.18, -9.29], ["V", -10.25, 1.81, -5.03], ["V", -7.73, 1.98, -1.08], ["V", -6.77, 0.09, -3.19], ["V", -3.31, -2.1, -11.27], ["V", -12.26, 1.9, -7.07], ["V", -11.25, -0.26, -9.16], ["V", -3.4, -1.96, -5.18], ["V", 1.18, 1.74, -13.37], ["V", -11.22, 0.01, -3.04], ["V", -5.55, 1.83, -11.3], ["V", -3.2, 1.74, -7.32], ["V", -2.03, -0.04, -9.27], ["V", -5.29, 2.48, -5.55], ["V", -10.03, -9.66, -7.45], ["V", -2.25, 0.1, -3.11], ["V", -7.75, 5.73, -11.32], ["V", -12.14, -5.85, -13.34], ["V", -4.45, 3.73, -9.21], ["V", -14.41, -6.07, -11.32], ["V", -12.63, -6.16, -6.85], ["V", -11.3, -7.57, -9.68], ["V", -1.04, 1.76, -11.29], ["V", -9.92, 5.66, -6.95], ["V", -8.85, 3.77, -9.11], ["V", -1.02, 1.86, -5.11], ["V", -5.7, -9.75, -7.21], ["V", -9.02, 3.96, -2.51], ["V", -5.59, -6.0, -17.5], ["V", -3.36, -5.92, -13.43], ["V", -13.18, -3.93, -15.44], ["V", -10.03, -5.96, -17.73], ["V", -7.81, -6.16, -13.35], ["V", -6.7, -7.83, -15.57]]}, "notes_on_the_results": {"doubts": ["The perfect crystal should give zero, but gives 19 µΩ·cm in PBEsol and 19 µΩ·cm in LDA, as the fit can take low transitions between a crystal's own bands for scattering. But these cells' spectrum in PBEsol is flat on average up to 0.3 eV, and each method's value is within 10% of what its lowest 0.05 eV gives with no fit, so the fit probably doesn't err so here.", "The perfect crystal has few or slow carriers, which so few k-points sample poorly, so with few or weak defects the value may be off severalfold.", "In the relaxation up to 19% of a cell's atoms on sites moved by over 0.6 Å, so the lattice has partly rebuilt itself, and the name says only how it began.", "A cell changed its shape by 6%, which a film's surroundings might not allow."]}, "run_times": ["relaxations with the learned potential PET-MAD, and not DFT, 4 runs (166 to 189 atoms): 39 to 236 s each on 4 vCPUs (AMD EPYC, Intel Xeon).", "PBEsol test for moments, in VASP, 4 runs (166 to 189 atoms): 1,002 to 1,442 s each on 32 vCPUs (AMD EPYC, Intel Xeon).", "PBEsol relaxation, in VASP, 6 runs (166 to 189 atoms): 495 to 11,330 s each on 32 vCPUs (AMD EPYC).", "r²SCAN single point with optical matrix elements, in VASP, 6 runs (166 to 189 atoms): 1,369 to 10,174 s each on 32 vCPUs (AMD EPYC, Intel Xeon).", "PBEsol single point with optical matrix elements, in VASP, 6 runs (166 to 189 atoms): 1,446 to 7,484 s each on 32 vCPUs (AMD EPYC).", "LDA single point with optical matrix elements, in VASP, 6 runs (166 to 189 atoms): 812 to 5,000 s each on 32 vCPUs (AMD EPYC, Intel Xeon)."]}